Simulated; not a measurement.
{"formula": "KPbMnCl6", "space_group": "C2/c", "property": "relaxed structure and formation energy", "method": {"name": "r²SCAN+U+rVV10 (U = 1.7 eV on Mn)", "program": "dft", "known_error": "On oxides and halides with a U in our tests, it missed measured formation enthalpies by 0.03 eV per atom and volumes by 2% on average. Its competing phases and elements may have used any of our builds. Put on one zero, their energies agreed within 0.13 meV per atom in nine of ten, but about one magnetic run in fifty ended in another state."}, "notes": ["A learned potential took the relaxation's first steps, and DFT finished it. No distortion of lower symmetry was looked for, except any that an order of spins or orbitals brings, so the crystal may be unstable against one.", "The values with spin–orbit coupling rest on a further run, with no atom moved and the spins started along c. All the others leave it out. In our tests on four compounds of Pb, formation energies lay 0.12 eV per atom below measured enthalpies on average without the coupling, and 0.03 below with it.", "The hull is built from a list of measured and predicted phases of these elements, in the same method. Most of those were relaxed by a learned potential and then loosely by DFT, which in a few left the potential's cell as it was.", "The energies of the metals with a U, and of O₂, F₂ and Cl₂, each have a shift that is fitted to measured formation enthalpies.", "A label such as Cl1 counts that element's sites, in the structure's order.", "The formation energy is relative to bcc K, fcc Pb, Mn's fitted energy and Cl₂'s fitted energy.", "Our list of phases has no other structure of this formula, so none was compared.", "In our tests on five chlorides and bromides, the gap in r²SCAN with a U was up to 1.5 eV too narrow.", "r²SCAN+U+rVV10 can choose the wrong magnetic order, or give one to a crystal that really has none.", "With a U, an order of the d orbitals can distort a crystal far more than it really does."], "caution": "Some of these results are doubtful; see the notes after them.", "values": {"formation_energy_eV_per_atom": -1.483, "energy_above_hull_meV_per_atom": 72, "band_gap_eV": 0.72, "gap_is_direct": true, "least_direct_gap_eV": 0.72, "density_g_per_cm3": 3.26, "volume_Å3_per_atom": 29.1, "magnetic_order": "ferromagnetic", "kind_of_order_is_decided_in_this_method": false, "net_moment_μB_per_formula_unit": 4.0, "formation_energy_with_spin_orbit_eV_per_atom": -1.449, "band_gap_with_spin_orbit_eV": 0.71, "dimensions_of_bonding": 3, "is_polar": false, "nearest_neighbours_Å": {"Mn–Cl": 2.31, "Pb–Cl": 2.73, "K–Cl": 3.02}, "neighbours": {"K": "6 Cl (2 at 3.02, 2 at 3.08 and 2 at 3.14 Å) [KCl₆ octahedron, angles 83 to 97°]", "Pb": "6 Cl (2 at 2.73, 2 at 2.93 and 2 at 3.04 Å) [PbCl₆ octahedron, uneven bonds, angles 66 to 101°]", "Mn": "6 Cl (2 at 2.31, 2 at 2.33 and 2 at 2.60 Å) [MnCl₆ octahedron, uneven bonds]", "Cl1": "1 Mn at 2.31 Å, 1 Pb at 3.04 Å and 1 K at 3.08 Å", "Cl2": "1 Mn at 2.33 Å, 1 Pb at 2.93 Å and 1 K at 3.14 Å", "Cl3": "1 Mn at 2.60 Å, 1 Pb at 2.73 Å and 1 K at 3.02 Å"}, "lowest_mixture_of_other_formulas": [{"formula": "K2MnCl6", "space_group": "Fm-3m", "share_of_atoms": 0.5, "formation_energy_eV_per_atom": -1.639, "structure_is_from": "the Materials Project"}, {"formula": "PbCl2", "space_group": "Pnma", "share_of_atoms": 0.333, "formation_energy_eV_per_atom": -1.389, "structure_is_from": "the Materials Project"}, {"formula": "MnCl2", "space_group": "R-3m", "share_of_atoms": 0.167, "formation_energy_eV_per_atom": -1.635, "structure_is_from": "the Materials Project"}], "energy_above_that_mixture_meV_per_atom": 72}, "structure": {"cell": {"a": 7.119, "b": 12.156, "c": 12.118, "beta": 92.53}, "sites": [["K", "4a", 0, 0, 0], ["Pb", "4e", 0, 0.3232, 0.25], ["Mn", "4e", 0, 0.667, 0.25], ["Cl", "8f", 0.1243, 0.4663, 0.8678], ["Cl", "8f", 0.1447, 0.1985, 0.8617], ["Cl", "8f", 0.2052, 0.1707, 0.3694]], "relaxed_in": "r²SCAN+U+rVV10 (U = 1.7 eV on Mn)", "before_relaxation": {"source": "a calculated one from the Alexandria database", "space_group": "P-31c", "cell": {"a": 7.065, "c": 13.027}, "sites": [["K", "2b", 0, 0, 0], ["Pb", "2c", "1/3", "2/3", 0.25], ["Mn", "2d", "2/3", "1/3", 0.25], ["Cl", "12i", 0.0531, 0.3957, 0.6415]]}}, "notes_on_the_results": {"notes": ["Another state ties with parallel spins, which are shown by convention.", "The crystal's relaxation began in space group P-31c with 18 atoms in the primitive cell, and didn't keep that symmetry.", "Through its 6 Cl, Pb shares edges with 3 Mn. Through its 6 Cl, Mn shares edges with 3 Pb. That count leaves out K.", "The magnetic order is undecided, since the lowest states are too close to rank with confidence. The spins lie 7.0 Å or more apart and hardly couple, so they would be paramagnetic at all but the lowest temperatures.", "The gap depends on the order: in r²SCAN+U+rVV10 and on the same k-points, another state, with opposed spins and no net moment, has a gap that is 0.12 eV wider.", "Occupations of the d shells' natural orbitals, out of 1 for each spin, with U = 1.7 eV on Mn: Mn, majority 1.00 × 3, 0.99, 0.60 and minority 0.24, 0.14, 0.07, 0.05 × 2.", "The electrons with a U may settle in several states, and this is the lowest that a search found in this cell. The orbitals with a U have less symmetry than the starting structure, and the atoms were free to follow.", "The band gap is direct, at the zone-boundary point k = (0, 1, 0). Both edges of the gap belong to the majority spin. Here k is in the reciprocal axes of the conventional cell.", "Spin–orbit coupling changes the gap by at most a third, and on average narrows the direct gaps by under a third of the least one, so the bands are taken not to be inverted by it."]}, "run_times": {"relaxation_and_ground_state": ["The learned potential PET-OMat, first guess at the structure, which DFT may not use (18 atoms): 6 s on 4 vCPUs (AMD EPYC).", "r²SCAN+U+rVV10 single point, 3 runs (18 atoms, 32 k-points, spin-polarised): 60 s to 3.5 min each on 4 vCPUs, summing to 6.2 min.", "r²SCAN+U+rVV10 single point, 7 runs (spin-polarised, light settings): from 57 s (18 atoms, 75 k-points) to 2.0 min (36 atoms, 50 k-points) on 16 vCPUs (Intel Xeon), summing to 8.9 min.", "r²SCAN+U+rVV10 search for the lowest filling of the orbitals, 3 runs (18 atoms, spin-polarised, light settings): from 23 s (9 k-points) to 7.9 min (12 k-points) on 4 vCPUs, summing to 9.1 min.", "r²SCAN+U+rVV10 single point, 7 runs (18 atoms, spin-polarised): from 10 s (12 k-points, light settings) to 36 s (32 k-points) on 4 vCPUs, summing to 3.0 min.", "r²SCAN+U+rVV10 single point, 18 runs (spin-polarised): from 6 s (18 atoms, 50 k-points, light settings) to 1.8 min (36 atoms, 54 k-points) on 16 vCPUs, summing to 8.6 min.", "r²SCAN+U+rVV10 relaxation, 3 runs (18 atoms, spin-polarised): from 16 s (40 k-points, 2 steps) to 1.8 min (48 k-points, 9 steps) on 16 vCPUs (Intel Xeon), summing to 2.6 min.", "r²SCAN+U+rVV10 single point with band energies, 3 runs (18 atoms, spin-polarised): from 16 s (24 k-points, bands at 16 k-points) to 63 s (108 k-points, bands at 80 k-points) on 16 vCPUs (Intel Xeon), summing to 1.9 min.", "r²SCAN+U+rVV10+SOC single point with band energies, 2 runs (18 atoms, 24 k-points): 44 s (bands at 16 k-points) and 55 s (with a search for the band edges over many further k-points) on 16 vCPUs (Intel Xeon).", "Together these used 7.5 vCPU-hours."]}}